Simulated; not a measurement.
{"formula": "Y2ZnC", "space_group": "P6_3/mmc", "property": "magnetic ground state among collinear orders", "method": {"name": "r²SCAN", "program": "dft", "known_error": "On metals with no moment on V to Ni or in an f shell in our tests, it told rightly whether a magnet has a net moment or is an antiferromagnet in 4 of 7, gave moments to 7 of 18 that have no magnetic order, and made weak magnets' moments several times too large. Its competing phases and elements may have used any of our builds. Put on one zero, their energies agreed within 0.13 meV per atom in nine of ten, but about one magnetic run in fifty ended in another state."}, "notes": ["The moments are spins alone, and a site's is that within a sphere whose radius is about 0.4 of its atom's shortest bond.", "r²SCAN can give a metal moments that are too large, or that the real one lacks, and can choose the wrong order."], "caution": "Some of these results are doubtful; see the notes after them.", "structure": {"cell": {"a": 3.629, "c": 14.844}, "sites": [["Y", "4f", "1/3", "2/3", 0.5907], ["Zn", "2c", "1/3", "2/3", 0.25], ["C", "2a", 0, 0, 0]], "relaxed_in": "r²SCAN", "starting_structure": "a calculated one from the Open Quantum Materials Database"}, "values": {"magnetic_order": "antiferromagnetic", "kind_of_order_is_decided_in_this_method": true, "net_moment_μB_per_formula_unit": 0.0, "site_moments_μB": {"Y": [0.05, -0.05], "Zn": [0.2, -0.2]}, "list_of_orders": [{"order": "the ground state's order (spins opposed in none of the Zn–Zn pairs at 3.63 Å, none at 6.29 Å and all at 7.71 Å)", "energy_meV_per_magnetic_atom": -14.3}, {"order": "spins opposed in none of the Zn–Zn pairs at 3.63 Å, none at 6.29 Å and half at 7.71 Å", "energy_meV_per_magnetic_atom": -7.8}, {"order": "parallel spins", "energy_meV_per_magnetic_atom": 0}, {"order": "spins opposed in 2/3 of the Zn–Zn pairs at 3.63 Å, 1/3 at 6.29 Å and 1/3 at 7.71 Å", "energy_meV_per_magnetic_atom": 2.7}]}, "ground_state": {"method": "r²SCAN", "program": "dft", "energy_above_hull_meV_per_atom": 121}, "notes_on_the_results": {"notes": ["By their coarse meshes of k-points, the list's energies can be several meV off.", "Spins are parallel out to 7.26 Å, and opposed in all of the Zn–Zn pairs at 7.71 Å and in all at 8.52 Å. The spins form alternating (001) layers, 7.4 Å apart.", "This is the lowest state found from eight collinear starts. The list's distances and energies, per Zn, are from rougher runs with fewer k-points, on the structure relaxed from parallel spins. With the full k-points, and relaxed only where that promised a gain, this state lies 14.5 meV per Zn below parallel spins. Relaxing this order promised next to no gain, so its structure is the one to which the parallel start relaxed. The list leaves out further states, from +3.1 up."]}}